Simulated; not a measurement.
{"formula": "YSc5As6", "space_group": "C2/m", "property": "relaxed structure and formation energy", "method": {"name": "r²SCAN", "program": "dft", "known_error": "On compounds other than oxides and halides in our tests, it missed measured formation enthalpies by 0.06 eV per atom and volumes by 1.6% on average. Its competing phases and elements may have used any of our builds. Put on one zero, their energies agreed within 0.13 meV per atom in nine of ten, but about one magnetic run in fifty ended in another state."}, "notes": ["A learned potential took the relaxation's first steps, and DFT finished it. No distortion of lower symmetry was looked for, except any that an order of spins or orbitals brings, so the crystal may be unstable against one.", "The hull is built from a list of measured and predicted phases of these elements, in the same method. Most of those were relaxed by a learned potential and then loosely by DFT, which in a few left the potential's cell as it was.", "In our tests the cohesive energies of 22 transition metals missed by 0.4 eV per atom on average, and a compound carries its elements' errors in proportion.", "The states at the Fermi level are averaged over about 0.1 eV.", "A label such as Sc1 counts that element's sites, in the structure's order.", "Our list of phases has no other structure of this formula, so none was compared."], "values": {"formation_energy_eV_per_atom": -1.615, "energy_above_hull_meV_per_atom": 15, "cohesive_energy_eV_per_atom": 5.07, "band_gap_eV": 0.0, "states_at_fermi_level_per_eV_per_atom": 0.1, "unenhanced_sommerfeld_coefficient_mJ_per_K2_per_mol_of_atoms": 0.24, "density_g_per_cm3": 4.97, "volume_Å3_per_atom": 21.23, "magnetic_order": "none", "dimensions_of_bonding": 3, "is_polar": false, "nearest_neighbours_Å": {"Sc–As": 2.71, "Y–As": 2.83}, "neighbours": {"Y": "6 As (2 at 2.83 and 4 at 2.84 Å) [YAs₆ octahedron]", "Sc1": "6 As (2 at 2.71 and 4 at 2.77 Å) [ScAs₆ octahedron]", "Sc2": "6 As (2 at 2.76 and 4 at 2.77 Å) [ScAs₆ octahedron]", "Sc3": "6 As (2 at 2.72, 2 at 2.76 and 2 at 2.77 Å) [ScAs₆ octahedron]", "As1": "5 Sc (1 at 2.71, 2 at 2.76 and 2 at 2.77 Å) and 1 Y at 2.83 Å", "As2": "5 Sc (1 at 2.72, 1 at 2.76 and 3 at 2.77 Å) and 1 Y at 2.84 Å"}, "shortest_distances_of_other_pairs_Å": {"Sc–Sc": 3.87, "Y–Sc": 3.9}, "lowest_mixture_of_other_formulas": [{"formula": "ScAs", "space_group": "Fm-3m", "share_of_atoms": 0.833, "formation_energy_eV_per_atom": -1.593, "structure_is_from": "the Materials Project"}, {"formula": "YAs", "space_group": "Fm-3m", "share_of_atoms": 0.167, "formation_energy_eV_per_atom": -1.816, "structure_is_from": "the Materials Project"}], "energy_above_that_mixture_meV_per_atom": 15}, "structure": {"cell": {"a": 6.785, "b": 11.75, "c": 6.78, "beta": 109.51}, "sites": [["Y", "2a", 0, 0, 0], ["Sc", "2d", 0, 0.5, 0.5], ["Sc", "4g", 0, 0.3328, 0], ["Sc", "4h", 0, 0.1647, 0.5], ["As", "4i", 0.2571, 0, 0.7456], ["As", "8j", 0.2438, 0.3291, 0.7444]], "relaxed_in": "r²SCAN", "before_relaxation": {"source": "a calculated one from the Alexandria database", "space_group": "C2/m", "cell": {"a": 6.798, "b": 11.772, "c": 6.796, "beta": 109.52}, "sites": [["Y", "2a", 0, 0, 0], ["Sc", "2d", 0, 0.5, 0.5], ["Sc", "4g", 0, 0.3325, 0], ["Sc", "4h", 0, 0.1641, 0.5], ["As", "4i", 0.2576, 0, 0.7459], ["As", "8j", 0.2436, 0.329, 0.744]]}}, "notes_on_the_results": {"notes": ["Through its 6 As, Y shares edges with 12 Sc, and corners with 6 Sc. Through their 6 As, Sc1 and Sc3 each share edges with 2 Y and 10 Sc, and corners with 2 Y and 4 Sc (Sc–As–Sc 177°). Through its 6 As, Sc2 shares edges with 3 Y and 9 Sc, and corners with 6 Sc (Sc–As–Sc 177°).", "The formation energy is relative to hcp Y (ferromagnetic in r²SCAN, unlike the real metal; the moments lower that metal by about 40 meV per Y atom), hcp Sc (ferromagnetic in r²SCAN, unlike the real metal; the moments lower that metal by about 40 meV per Sc atom) and black As (not its usual form).", "The relaxed crystal is itself among the listed phases, one from Alexandria.", "No lower state came from starting with parallel spins."]}, "run_times": {"relaxation_and_ground_state": ["The learned potential PET-MAD, first guess at the structure, which DFT may not use (12 atoms): 20 s on 4 vCPUs (AMD EPYC).", "r²SCAN single point, 2 runs (12 atoms): 14 s (135 k-points, light settings) and 15 s (36 k-points, spin-polarised) on 4 vCPUs (AMD EPYC).", "r²SCAN single point, 3 runs (12 atoms): from 10 s to 12 s (both of those: 135 k-points, spin-polarised, light settings) on 16 vCPUs (AMD EPYC), summing to 34 s.", "r²SCAN relaxation (12 atoms, 180 k-points, 4 steps): 13 s on 16 vCPUs (AMD EPYC).", "r²SCAN single point with band energies (12 atoms, 192 k-points, bands at 272 k-points): 21 s on 16 vCPUs (AMD EPYC).", "Together these used 21 vCPU-minutes."]}}